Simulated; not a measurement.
{"material": "amorphous Sb₄₀Ge₈Se₅₂", "nominal_atomic_percent": {"Ge": 8.0, "Sb": 40.0, "Se": 52.0}, "how_its_cells_were_made": "A learned potential (a NEP) cooled 6 melts of about 100 atoms (starting temperature 1200 K) at 0.7 K/ps, under 0.3 GPa, and another, PET-MAD, annealed them. VASP, in r²SCAN+rVV10 without spin, then relaxed each glass's atoms and volume at 0 K. The melts were cooled under a load, which was chosen to bring six trial glasses near their measured densities. So fast a quench leaves more disorder than a real glass has, and the composition may really crystallise or unmix.", "cells": 6, "density": {"method": "The volume that VASP's r²SCAN+rVV10 gave after the learned potential's quench.", "known_error": "It was about 4% under the measured density in 32 chalcogenide glasses and films.", "g_per_cm3": 5.18}, "thermal_conductivity": {"method": "Calculated by the harmonic theory of Allen and Feldman, in r²SCAN+rVV10 without spin, by our plane-wave PAW DFT code. That relaxed each cell's atoms again at its volume, to 0.003 eV/Å, and found its force constants by perturbation theory, at 300 eV and Γ. They were interpolated to 4×4×4 wavevectors, with the long-ranged forces of the Born charges. A mode's diffusivity sums its couplings to the others by the heat flux, and we gave that sum's delta function a Gaussian's standard deviation of 0.34 to 0.35 meV, which is four spacings of the lower half of the modes. The modes have Bose–Einstein statistics, and the structure is frozen at every temperature. Anharmonicity, the long free paths of sound waves, any electrons' heat and a film's interfaces are left out.", "known_error": "It usually reads low, and it failed its check on changes. For about 35 chalcogenide glasses and films at room temperature, it gave a median of about 0.75 of the measured value, and 0.6 to 1.15 for eight in ten. Most bulk selenides read about 0.7, as did Ge₂Sb₂Te₅, the best-measured film, while one laboratory's films and two Te-rich glasses mostly read high. It followed the changes among bulk Ge–Ga–Se glasses, but among like tellurides it did worse than assuming none. Other temperatures are unchecked, and many such glasses soften or crystallise below 600 K.", "numerical_tests": "In tests on about ten chalcogenide cells, another k-point moved the value at 300 K by up to 4%, and the recommended 500 eV by about 1% at most. Leaving out the Born charges' forces lowered it by 2 to 6%. VASP's force constants, with our own sum, gave 7% more in one cell. Twice the atoms moved GeSe₂'s by −1 ± 3%.", "at_300_k_w_per_m_k": 0.155, "its_standard_error_over_the_cells": 0.005, "by_cell_at_300_k_w_per_m_k": {"1": 0.138, "2": 0.163, "3": 0.168, "4": 0.167, "5": 0.14, "6": 0.152}, "thermal_diffusivity_at_300_k_mm2_per_s": 0.119, "by_temperature_w_per_m_k": {"100 K": 0.141, "150 K": 0.149, "200 K": 0.152, "250 K": 0.154, "300 K": 0.155, "400 K": 0.156, "500 K": 0.156, "600 K": 0.156}}, "minimum_thermal_conductivity": {"method": "Cahill and Pohl's formula, for comparison, with the speeds of sound from Voigt's averages of VASP's r²SCAN+rVV10 elastic constants. For those a learned potential proposed how the ions follow a strain.", "known_error": "It reads high. For about 35 chalcogenides, the value at 300 K was a median 1.3 times the measured one, and 1.1 to 2.1 for eight in ten. Such cells' Young's moduli average about 14% under the measured ones, so the speeds are probably a little low.", "longitudinal_and_transverse_speeds_km_per_s": [2.31, 1.25], "at_300_k_w_per_m_k": 0.27, "at_high_temperature_w_per_m_k": 0.27}, "thermodynamics": {"method": "Our harmonic sums over the same r²SCAN+rVV10 modes of our DFT code, at constant volume.", "known_error": "They weren't checked against measurements. They leave out anharmonicity, expansion, the glass transition and the configurational entropy.", "heat_capacity_j_per_g_k": {"100 K": 0.198, "150 K": 0.227, "200 K": 0.241, "250 K": 0.248, "300 K": 0.251, "400 K": 0.256, "500 K": 0.257, "600 K": 0.259}, "vibrational_entropy_at_300_k_j_per_k_and_mole_of_atoms": 44.5, "zero_point_energy_mev_per_atom": 22.5}, "vibrations": {"method": "Our sums over the same harmonic r²SCAN+rVV10 modes and Allen–Feldman diffusivities of our DFT code, with the cells pooled. A participation ratio is 1 where all atoms share a mode's energy equally.", "known_error": "They weren't checked against measurements. In four cells of various glasses, VASP's wavenumbers agreed within about 5 cm⁻¹ (root mean square). So small a cell describes the lowest band poorly, and overstates a localised mode's participation ratio.", "columns": ["per cent of the modes", "their mean diffusivity in mm²/s", "per cent of the conductivity at 300 K", "their mean participation ratio at Γ", "per cent of the infrared intensity at Γ, by the Born charges of every cell"], "by_wavenumber_per_cm": {"0 to 20": [2.8, 0.464, 11.5, 0.38, 1.0], "20 to 40": [9.7, 0.285, 24.1, 0.48, 2.8], "40 to 60": [12.3, 0.197, 21.1, 0.49, 4.8], "60 to 80": [12.7, 0.141, 15.5, 0.44, 6.9], "80 to 100": [10.6, 0.107, 9.7, 0.39, 8.0], "100 to 120": [8.0, 0.074, 5.1, 0.29, 9.5], "120 to 140": [4.0, 0.046, 1.6, 0.14, 6.3], "140 to 160": [5.8, 0.04, 2.0, 0.14, 8.6], "160 to 180": [8.0, 0.043, 2.8, 0.18, 15.6], "180 to 200": [9.2, 0.051, 3.8, 0.2, 13.8], "200 to 220": [8.1, 0.034, 2.2, 0.15, 8.2], "220 to 240": [2.8, 0.009, 0.2, 0.05, 2.6], "240 to 260": [1.9, 0.008, 0.1, 0.05, 3.7], "260 to 280": [2.1, 0.009, 0.1, 0.04, 3.9], "280 to 300": [1.7, 0.006, 0.1, 0.04, 3.5], "300 to 320": [0.3, 0.002, 0.0, 0.02, 0.7]}}, "dielectric_response": {"method": "Perturbation theory in r²SCAN+rVV10 by our DFT code, on one shifted k-point, with the ions' part from the harmonic modes at Γ. One soft mode can dominate that part in a cell, so these are medians over every cell.", "known_error": "These weren't checked against measurements, and defect levels in a quenched cell's gap can inflate them. In 99 chalcogenide cells the electronic constant was a median 6% above that of a method in VASP, and the static one 9%. In every cell, the program warned that the k-points may be too few for this response.", "electronic_dielectric_constant": 11.9, "static_dielectric_constant": 32.8, "mean_born_charges_e": {"Ge": 2.42, "Sb": 2.26, "Se": -2.09}}, "run_times": ["r²SCAN+rVV10 relaxation, perturbation theory with a field and Allen–Feldman sums in our DFT code, 6 runs (100 atoms): 1,123 to 1,621 s each on 16 vCPUs (AMD EPYC)."]}